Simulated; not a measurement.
{"formula": "Y6As5P", "space_group": "C2/m", "property": "Bader charges", "method": {"name": "r²SCAN, with Bader's analysis of the density", "program": "our DFT code", "known_error": "In our tests on over 100 crystals, our DFT code's and VASP's mean charges of an element differed by 0.01 e in the median, and by about 0.3 e at most, in perchlorates, where our DFT code's match a calculation with all the electrons."}, "notes": ["A Bader charge is not an oxidation state: in a salt it's usually smaller, and in an alloy it also counts how the atoms share the space.", "Our own script averages the atoms' charges, and gives any maximum of the density on a bond between two like atoms of a non-metal or metalloid to those atoms.", "Electrons between the atoms, as in an electride, count as an atom's unless the density has a maximum there."], "structure": {"cell": {"a": 7.107, "b": 12.309, "c": 7.103, "beta": 109.47}, "sites": [["Y", "4i", 0.2532, 0, 0.7481], ["Y", "8j", 0.2474, 0.3352, 0.748], ["As", "2a", 0, 0, 0], ["As", "4g", 0, 0.3325, 0], ["As", "4h", 0, 0.1666, 0.5], ["P", "2d", 0, 0.5, 0.5]], "relaxed_in": "r²SCAN", "starting_structure": "a calculated one from the Alexandria database"}, "values": {"mean_charges_e": {"Y": 1.84, "As": -1.82, "P": -1.9}, "mean_basin_volumes_Å3": {"Y": 15.5, "As": 33.6, "P": 32.1}}, "ground_state": {"method": "r²SCAN", "program": "our DFT code", "energy_above_hull_meV_per_atom": 2, "magnetic_order": "none"}, "run_times": {"this_property": ["Our DFT code, r²SCAN single point with Bader charges (12 atoms, 288 k-points): 16 s on 16 vCPUs (AMD EPYC)."]}}